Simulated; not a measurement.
{"formula": "FrNiVF6", "space_group": "Imma", "property": "magnetic ordering temperature, exchange couplings and magnons", "method": {"name": "r²SCAN+U (U = 2.4 eV on Ni and 1 eV on V) fit to collinear orders' energies, with a classical Monte Carlo", "program": "The DFT code and UppASD 6.0.2", "known_error": "On oxides and fluorides with a U it was mostly too low, and came within a quarter of the measured ordering temperature for 7 of 9 in our first test but only 1 of 11 in a second, where it gave 0.1 to 2 times the measured one, and it was far too high for a ferromagnetic iodide."}, "notes": ["These values belong to the calculated collinear order, which may well not be the real one, and another order would have others.", "The couplings are from the energies of collinear orders, with the relaxed crystal held. 25 runs were made, in cells of up to 36 atoms. The k-meshes have 18 to 45 points.", "The Curie–Weiss temperature is much rougher than an ordering temperature, and can have the wrong sign where couplings compete.", "A coupling's neighbours are the number of such pairs that an atom of its first site has, on average.", "With the same couplings, quantum spins S would have mean-field and Curie–Weiss temperatures (S + 1)/S times as large as these classical ones.", "With a U the couplings and magnons may still be too strong. Classical spins order too low, which can hide that in the temperature.", "The values leave out spin–orbit coupling.", "The remaining notes are on the crystal's structure and ground state.", "Nearly all the compounds of Fr from which the hull is built are copies of like elements' compounds, so a missing competing phase is likelier than usual.", "In our tests on five chlorides and bromides, the gap in r²SCAN with a U was up to 1.5 eV too narrow. We have tested no fluoride, whose gap may be several eV too narrow.", "r²SCAN+U can choose the wrong magnetic order, or give one to a crystal that really has none."], "caution": "Some of these results are doubtful; see the notes after them.", "values": {"neel_temperature_K": 3.2, "mean_field_temperature_K": 28, "curie_weiss_temperature_K": -43, "model_keeps_the_order": true, "magnon_bandwidth_meV": 8.9, "fastest_magnon_speed_km_per_s": 4.0, "mean_spins_with_what_they_induce_μB": {"Ni": 2.0, "V": 2.0}, "chief_couplings": [{"pair": "Ni–Ni", "distance_Å": 3.65, "neighbours": 2, "spins": "opposed", "J_meV": -3.47}, {"pair": "Ni–Ni", "distance_Å": 6.39, "neighbours": 4, "spins": "opposed", "J_meV": 0.07}, {"pair": "Ni–Ni", "distance_Å": 7.3, "neighbours": 2, "spins": "parallel", "J_meV": 0.03}, {"pair": "Ni–Ni", "distance_Å": 7.36, "neighbours": 4, "spins": "parallel", "J_meV": 0.11}, {"pair": "Ni–V", "distance_Å": 3.68, "neighbours": 4, "spins": "half opposed", "J_meV": -1.74}, {"pair": "Ni–V", "distance_Å": 6.43, "neighbours": 4, "spins": "half opposed", "J_meV": -0.02}, {"pair": "V–V", "distance_Å": 3.73, "neighbours": 2, "spins": "opposed", "J_meV": -0.91}, {"pair": "V–V", "distance_Å": 6.35, "neighbours": 4, "spins": "opposed", "J_meV": -0.03}]}, "structure": {"cell": {"a": 7.305, "b": 7.461, "c": 10.383}, "sites": [["Fr", "4e", 0, 0.25, 0.6205], ["Ni", "4c", 0.25, 0.25, 0.25], ["V", "4a", 0, 0, 0], ["F", "4e", 0, 0.25, 0.3214], ["F", "4e", 0, 0.25, 0.9324], ["F", "16j", 0.1873, 0.0545, 0.1229]], "relaxed_in": "r²SCAN+U (U = 2.4 eV on Ni and 1 eV on V)", "starting_structure": "a guess, made by putting other elements into another crystal's structure, with its cell estimated from like compounds, by learned potentials and a fit to DFT's volumes"}, "ground_state": {"method": "r²SCAN+U", "program": "dft", "energy_above_hull_meV_per_atom": 0, "magnetic_order": "antiferromagnetic"}, "notes_on_the_results": {"notes": ["They are fitted to E = −Σ J e·e over pairs of unit vectors, so a positive J favours parallel spins. There are 15 couplings, out to 7.5 Å, which take in those of longer bonds. Of the couplings, 7 are too small to tell from none, and taken as none. The fit misses the energies by 0.01 meV per spin, where those energies span 7.8 meV per spin.", "All of one atom's couplings add up to: Ni +7.16, V +1.94 meV. In such a sum each counts as positive where it favours this order. In the model, parallel spins lie 7.8 meV per spin above this order, with the structure held.", "In the model this order is stable against every small turn, so no spiral, canting or other order lies lower.", "Couplings that oppose this order cancel 45% of those that favour it. The Monte Carlo's figure is sensitive to errors in that share.", "The magnons are from linear spin-wave theory without anisotropy. The lowest branch's long waves travel at up to 0.15 km/s. Another branch, with little or no gap, reaches 4.0 km/s, by the same theory in our own scripts. The second is taken as the magnons' speed."]}, "run_times": {"this_property": ["r²SCAN+U single point, 21 runs (spin-polarised): from 41 s (36 atoms, 18 k-points) to 3.6 min (36 atoms, 24 k-points) on 16 vCPUs, summing to 37 min.", "r²SCAN+U single point, 4 runs (18 atoms, 45 k-points, spin-polarised): 2.0 to 3.2 min each on 4 vCPUs (Intel Xeon), summing to 11 min.", "UppASD, classical Heisenberg Monte Carlo temperature scan with the model's ground state and spin waves (4 spins and 34 couplings per cell, supercells of some thousands of spins): 19 s on 16 vCPUs (AMD EPYC).", "Together these used 11 vCPU-hours."]}}